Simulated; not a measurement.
{"formula": "Ce4WO10", "space_group": "I4/m", "property": "electric field gradients and quadrupole couplings", "method": {"name": "r²SCAN+U (U = 1 eV on Ce and 3 eV on W)", "program": "dft", "known_error": "In our tests on 74 crystals, none a known magnet or with a U, 83 quadrupole couplings lay typically 10% from the measured ones, but small ones can be far off, and in four salts with nearly degenerate d orbitals Fe's Mössbauer splittings were mostly 1.6 to 3 times too large."}, "notes": ["The gradients are for atoms at rest. Vzz is the tensor's principal value of largest size. A coupling is the size of eQVzz/h, for the isotope's tabulated quadrupole moment Q (Stone, IAEA, INDC(NDS)-0833, 2021). A site's number counts its element's sites in the structure's order.", "Spin–orbit coupling is left out, which can move the gradients at and beside Ce and W. In our tests it moved some heavy elements' by next to nothing, and Bi's in Bi₂Se₃ by over half.", "We haven't compared a gradient at W with measurement, so the known error doesn't cover it.", "The gradients are those of the magnetic state, whose order, uneven filling of the orbitals or slight distortion can give a site a gradient or an asymmetry that the structure's symmetry forbids. Where it makes a site's atoms differ, the largest is given. An NQR line leaves out the hyperfine field of that order, which would split it.", "The remaining notes are on the crystal's structure and ground state.", "The gap in r²SCAN+U may be too narrow, but a U on Mo or W can also open a gap in a crystal that is really a metal.", "The magnetic orders were compared without spin–orbit coupling, which is strong on W, and can change which is lowest.", "r²SCAN+U can choose the wrong magnetic order, or give one to a crystal that really has none."], "caution": "Some of these results are doubtful; see the notes after them.", "values": {"sites": {"Ce": {"Vzz_1e21_V_per_m2": null}, "W": {"Vzz_1e21_V_per_m2": 0.53, "asymmetry": 0.0}, "O1": {"Vzz_1e21_V_per_m2": -0.34, "asymmetry": 0.0, "Vzz_axis": "along c", "isotope": "17O", "quadrupole_coupling_size_MHz": 0.21, "highest_NQR_line_MHz": 0.063}, "O2": {"Vzz_1e21_V_per_m2": 3.0, "asymmetry": 0.13, "Vzz_axis": "towards a neighbouring W", "isotope": "17O", "quadrupole_coupling_size_MHz": 1.86, "highest_NQR_line_MHz": 0.556}}}, "structure": {"cell": {"a": 8.451, "c": 5.349}, "sites": [["Ce", "8h", 0.2028, 0.399, 0], ["W", "2a", 0, 0, 0], ["O", "4d", 0, 0.5, 0.25], ["O", "16i", 0.0977, 0.1895, 0.2375]], "relaxed_in": "r²SCAN+U (U = 1 eV on Ce and 3 eV on W)", "starting_structure": "a calculated one from the Alexandria database"}, "ground_state": {"method": "r²SCAN+U", "program": "dft", "energy_above_hull_meV_per_atom": 116, "magnetic_order": "ferromagnetic"}, "notes_on_the_results": {"notes": ["In 10²¹ V/m², Vzz comes out as +5.2 (asymmetry 0.83) at Ce. That isn't given as a value, since the f shell may be partly filled, and this calculation can't be relied on for which of its orbitals are filled.", "By Löwdin's projections, O1's p orbital along the axis of Vzz holds 1.61 electrons, and the two across it 1.61 each on average; O2's p orbital along the axis of Vzz holds 1.60 electrons, and the two across it 1.63 each on average. These counts move charge from anions to cations, so they compare only between sites with like neighbours, and to about 0.03 electron. In our tests an imbalance of under 0.2 electron followed the gradient poorly.", "Where the asymmetry is near 1, Vzz's sign and axis say little.", "The remaining notes are on the crystal's structure and ground state.", "The electrons with a U may settle in several states, and this is the lowest that a search found in this cell."]}, "run_times": {"this_property": ["r²SCAN+U single point with electric field gradients (15 atoms, 256 k-points, spin-polarised): 51 s on 16 vCPUs (Intel Xeon).", "r²SCAN+U single point (15 atoms, 256 k-points, spin-polarised): 38 s on 16 vCPUs (Intel Xeon).", "Together these used 24 vCPU-minutes."]}}